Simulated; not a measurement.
{"formula": "Cs3GeF7", "space_group": "P4/mbm", "property": "Seebeck coefficient against doping and temperature", "of": {"carriers": "electrons"}, "method": {"name": "Boltzmann equation at a constant relaxation time, on r²SCAN's bands with spin–orbit coupling", "program": "The DFT code and BoltzTraP2 26.3.1", "known_error": "In our only tests with gaps over 1 eV in r²SCAN, on three oxides and TiCoSb, whose gaps reach 2.2 eV, it fell short of all 14 measured coefficients, typically by a third. Our checks add no k-points between the lines that a note describes, so a value can occasionally be off by several times what they show, above all where many bands cross near an edge, as in a supercell."}, "notes": ["Each mass is that of one parabolic band with as many electrons and the same conductivity or Seebeck coefficient.", "The values without an axis are for grains of all orientations side by side.", "While one sign of carrier conducts, the coefficient depends on how the relaxation time changes with energy, and not on its length. The second set of values has scattering in proportion to the density of states, which in doped crystals missed measurements by more, nearly always falling short, and sometimes had the wrong sign.", "The highest power factor is sought among the dopings of 10¹⁷ to 10²¹ per cm³ that give the coefficient the carriers' own sign, and leave the Fermi level within 0.5 eV of the gap.", "Doping only moves the Fermi level in the static crystal's bands, which is crude at 10²¹ per cm³. Phonon drag and polarons are left out, and whether the crystal can be so doped or so heated isn't calculated.", "The remaining notes are on the crystal's structure and ground state.", "The gap of a halide in r²SCAN is typically 25 to 35% too narrow, by our tests."], "caution": "Some of these results are doubtful; see the notes after them.", "values": {"net_doping_per_cm3": [1e+18, 1e+19, 1e+20, 1e+21], "seebeck_coefficient_microvolt_per_K": {"300 K": [-418, -227, -78, null], "600 K": [-510, -314, -137, null], "900 K": [-564, -367, -180, null]}, "seebeck_coefficient_with_scattering_by_density_of_states_microvolt_per_K": {"300 K": [-370, -182, -51, null], "600 K": [-460, -265, -96, null], "900 K": [-511, -314, -131, null]}, "seebeck_coefficient_by_axis_microvolt_per_K": {"a": {"300 K": [-419, -227, -77, null], "600 K": [-510, -314, -136, null], "900 K": [-564, -366, -180, null]}, "c": {"300 K": [-416, -225, -80, null], "600 K": [-511, -316, -138, null], "900 K": [-565, -368, -180, null]}}, "conductivity_over_relaxation_time_1e18_per_ohm_m_s": {"300 K": [0.049, 0.49, 4.6, null], "600 K": [0.047, 0.46, 4.5, null], "900 K": [0.044, 0.44, 4.3, null]}, "conductivity_over_relaxation_time_by_axis_1e18_per_ohm_m_s": {"a": {"300 K": [0.05, 0.5, 4.7, null], "600 K": [0.048, 0.47, 4.5, null], "900 K": [0.045, 0.45, 4.3, null]}, "c": {"300 K": [0.047, 0.46, 4.5, null], "600 K": [0.045, 0.45, 4.3, null], "900 K": [0.043, 0.43, 4.1, null]}}, "fermi_level_above_the_conduction_band_bottom_eV": {"300 K": [-0.06, 0.01, 0.13, null], "600 K": [-0.18, -0.05, 0.11, null], "900 K": [-0.32, -0.13, 0.08, null]}, "conductivity_mass_in_electron_masses": {"300 K": [0.57, 0.58, 0.61, null], "600 K": [0.6, 0.61, 0.63, null], "900 K": [0.63, 0.64, 0.66, null]}, "seebeck_mass_in_electron_masses": {"300 K": [0.56, 0.56, 0.58, null], "600 K": [0.57, 0.57, 0.58, null], "900 K": [0.58, 0.58, 0.58, null]}, "highest_power_factor_over_relaxation_time_1e10_W_per_m_K2_s": {"300 K": 3.1, "600 K": 8.4, "900 K": 14}, "doping_at_that_power_factor_per_cm3": {"300 K": 4e+19, "600 K": 1e+20, "900 K": 2e+20}, "seebeck_coefficient_at_that_power_factor_microvolt_per_K": {"300 K": -126, "600 K": -139, "900 K": -145}, "gap_of_these_bands_eV": 5.66}, "structure": {"cell": {"a": 8.349, "c": 6.26}, "sites": [["Cs", "2a", 0, 0, 0], ["Cs", "4h", 0.1924, 0.6924, 0.5], ["Ge", "2d", 0, 0.5, 0], ["F", "2b", 0, 0, 0.5], ["F", "4g", 0.1527, 0.6527, 0], ["F", "8k", 0.3924, 0.8924, 0.2054]], "relaxed_in": "r²SCAN", "starting_structure": "a measured one from the Crystallography Open Database"}, "ground_state": {"method": "r²SCAN", "program": "dft", "energy_above_hull_meV_per_atom": 0, "magnetic_order": "none"}, "notes_on_the_results": {"notes": ["The bands have a gap of 5.66 eV, against a gap of 5.66 eV without spin–orbit coupling.", "Within 0.3 eV of their bottom, the conduction bands have minima at Γ (one valley).", "The sums count the calculated bands' states within 1.2 eV of the band edges, with BoltzTraP2's limit on the Fermi function's argument (fd._FD_XMAX) set to 60. For the second set, our script finds the mean squared velocity at each energy in bins of 0.005 meV, on up to eight randomly shifted k-meshes.", "BoltzTraP2 interpolated the bands from 294 k-points that symmetry leaves distinct, and misses further points near the edges by about 1 meV. The crystal's lattice planes lie up to 8.3 Å apart, so each k-point near a band edge was put on a line of 16 across the zone, at right angles to those planes. As a check, the sums were repeated with lines of half as many, with other random shifts. That changes the given tables of Seebeck coefficients and conductivities by 5% or less, with a coefficient's size taken as at least 86 μV/K and at most 500.", "A null Seebeck coefficient at one doping is where the Fermi level would lie over 0.5 eV beyond the gap, which wasn't calculated."]}, "run_times": {"this_property": ["r²SCAN+SOC single point with band energies, 3 runs (22 atoms, 24 k-points): from 33 s (bands at 18 k-points) to 88 s (bands at 90 k-points) on 16 vCPUs (Intel Xeon), summing to 2.6 min.", "r²SCAN+SOC single point with band energies (22 atoms, 24 k-points, bands at 188 k-points): 4.1 min on 16 vCPUs (Intel Xeon).", "BoltzTraP2, band interpolation and Boltzmann transport, 2 runs (22 atoms, 8 bands): 7 s (294 irreducible k-points) and 7 s (183 irreducible k-points) on 4 vCPUs (AMD EPYC).", "BoltzTraP2, band interpolation and search for valleys (22 atoms, 8 bands, 112 irreducible k-points): 2 s on 4 vCPUs (AMD EPYC).", "Together these used 1.8 vCPU-hours."]}}